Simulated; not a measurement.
{"formula": "XeF4", "space_group": "P2_1/c", "property": "band gap", "method": {"name": "HSE06, without phonons or spin–orbit coupling, but for the values that name the coupling", "program": "dft", "known_error": "In our tests on crystals of molecules or rare-gas atoms, HSE06's gap was 2 to 4.6 eV narrower than our G₀W₀'s and 3.8 narrower than one measured band gap, though 0.3 above one edge of absorption."}, "notes": ["HSE06's band edges were sought on its k-mesh, at points where the ground state's bands lie at or near their edges, and where its own levels pointed to a narrower gap. So a place that symmetry doesn't fix is usually taken from those bands, and is only rough.", "The change that spin–orbit coupling makes to the gap is from HSE06 made self-consistent with it.", "Coordinates of k are in the reciprocal axes of the conventional cell."], "values": {"band_gap_eV": 4.91, "gap_type": "indirect", "valence_top_at": "Γ", "conduction_bottom_at": "near k = (0.47, 0, −0.6)", "least_direct_gap_eV": 5.0, "least_direct_gap_at": "Γ", "band_gap_with_spin_orbit_eV": 4.69, "least_direct_gap_with_spin_orbit_eV": 4.92}, "structure": {"cell": {"a": 4.736, "b": 5.717, "c": 6.767, "beta": 121.34}, "sites": [["Xe", "2a", 0, 0, 0], ["F", "4e", 0.0575, 0.0217, 0.3087], ["F", "4e", 0.4246, 0.6646, 0.6361]], "relaxed_in": "r²SCAN+rVV10", "starting_structure": "a calculated one from the Materials Project"}, "ground_state": {"method": "r²SCAN+rVV10", "program": "dft", "energy_above_hull_meV_per_atom": 0, "band_gap_eV": 3.65, "band_gap_with_spin_orbit_eV": 3.43, "magnetic_order": "none"}, "run_times": {"this_property": ["HSE06 single point with band energies, 2 runs (10 atoms): 9 s (24 k-points, bands at 2 k-points) and 10 s (36 k-points, bands at 8 k-points) on 16 vCPUs (AMD EPYC).", "HSE06+SOC single point with band energies (10 atoms, 24 k-points, bands at 2 k-points): 27 s on 16 vCPUs (AMD EPYC).", "Together these used 12 vCPU-minutes."]}}